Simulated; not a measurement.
{"formula": "Ba2AuHfTe5", "space_group": "Cmc2_1", "property": "Mössbauer parameters", "of": {"nucleus": "197Au"}, "method": {"name": "r²SCAN+rVV10", "program": "dft", "known_error": "Those of linear gold(I) were 11 to 38% too small, and those of square-planar gold(III) up to 1.9 mm/s off, most of all where the measured one is near zero."}, "notes": ["Spin–orbit coupling is left out, which can move the gradients at and beside Au, Hf and Te. In our tests it moved some heavy elements' by next to nothing, and Bi's in Bi₂Se₃ by over half."], "structure": {"cell": {"a": 4.326, "b": 20.382, "c": 13.726}, "sites": [["Ba", "4a", 0, 0.117, 0], ["Ba", "4a", 0, 0.1252, 0.3894], ["Au", "4a", 0, 0.4631, 0.0822], ["Hf", "4a", 0, 0.2141, 0.6887], ["Te", "4a", 0, 0.0673, 0.6872], ["Te", "4a", 0, 0.2873, 0.0448], ["Te", "4a", 0, 0.2971, 0.3293], ["Te", "4a", 0, 0.3527, 0.6924], ["Te", "4a", 0, 0.4951, 0.4017]], "relaxed_in": "r²SCAN+rVV10", "starting_structure": "a calculated one from the Alexandria database"}, "values": {"sites": {"Au": {"isomer_shift_mm_per_s": null, "quadrupole_splitting_mm_per_s": 3.15, "Vzz_1e21_V_per_m2": 28.2, "asymmetry": 0.57, "Vzz_axis": "at 90° to its shortest bond (to Te)"}}}, "ground_state": {"method": "r²SCAN+rVV10", "program": "dft", "energy_above_hull_meV_per_atom": 57, "magnetic_order": "none"}, "notes_on_the_results": {"notes": ["The parameters are for atoms at rest. Velocities are for the γ ray of 77.3 keV. The splitting has the sign of eQVzz, for the ground level's tabulated quadrupole moment Q of +547 mb (Stone, IAEA, INDC(NDS)-0833, 2021).", "At Au the isomer shift comes out as +2.14 mm/s.", "By Löwdin's projections in the DFT code, Au's d orbitals hold 9.68 electrons, and dxy + dx²−y² − (dxz + dyz)/2 − dz² is −0.15, with z along the axis of Vzz. These counts move charge from anions to cations, so they compare only between sites with like neighbours, and to about 0.03 electron. A positive imbalance makes Vzz more positive, but uneven p orbitals, which aren't counted, often outweigh it.", "The isomer shift is against a source in Pt, from the density at the nucleus by a straight line that is fitted to the measured shifts of 12 sites. It misses those by nearly a fifth of their range, so the shift isn't given as a value."]}, "run_times": {"this_property": ["r²SCAN+rVV10 single point with electric field gradients (18 atoms, 432 k-points): 75 s on 16 vCPUs (Intel Xeon).", "r²SCAN+rVV10 single point with electric field gradients on a coarser k-mesh as a check (18 atoms, 144 k-points): 3.1 min on 4 vCPUs (Intel Xeon).", "r²SCAN+rVV10 single point (18 atoms, 144 k-points): 93 s on 16 vCPUs (Intel Xeon).", "Together these used 57 vCPU-minutes."]}}